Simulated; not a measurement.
{"title": "A matched pair for the selective deposition of HfO₂: Hf(NMe₂)₄, with Si(nPr)(OMe)₃ as the inhibitor, on oxidised Mo and on HfO₂", "precursor": "Hf(NMe₂)₄ [tetrakis(dimethylamido)hafnium]", "inhibitor": "Si(nPr)(OMe)₃ [trimethoxy(propyl)silane]", "co-reactant": "H₂O [water]", "series": ["Selective deposition: Hf(NMe₂)₄ [tetrakis(dimethylamido)hafnium], after Si(nPr)(OMe)₃ [trimethoxy(propyl)silane], on two surfaces. The first is each member in turn, and the second is amorphous HfO₂ with 6.7 OH per nm²", "Selective deposition: Hf(NMe₂)₄ [tetrakis(dimethylamido)hafnium], after each inhibitor, on two surfaces. The first is amorphous MoO₃ with 4.1 OH per nm² (a model of molybdenum's native oxide), and the second is amorphous HfO₂ with 6.7 OH per nm²"], "method": "Plane-wave PAW DFT, on periodic slabs. Learned potentials quenched any glass and proposed the poses and paths, and r²SCAN+rVV10 refined the lowest, so it gives the structures, bond lengths and charges. The other functionals' energies are single points on those structures, with hybrids only where the slab has a gap. A lower pose or path may exist, and only a few sorts of first reaction were searched. On a layer those were up to three sorts at what is left of the surface, and one attack on the inhibitor.", "known_errors": "Such calculations failed our test of whether they predict a measured selectivity. A kinetic rule, which we fixed beforehand, turned their energies into a call of growth on one surface, on the other, or with no selectivity. It was right for 22 of 50 published cases (44%), where always saying “no selectivity” is right for 25. Of the 25 selective cases it got 6 and had 3 backwards, and it called 9 of the other 25 selective. Where all the functionals agreed it was right for 19 of 38. On 24 further cases it got 11, as does that same guess. This tests the slabs, the energies and that rule together, and says nothing of any one energy's accuracy. The simpler comparisons of rates that are given here weren't tested themselves, and neither they nor the methods' agreement should be read as a forecast of whether or where a film grows. Each surface is one small, ideal patch, which is taken to stay as it is. A rate is that of the most reactive site that was found, however scarce, so a face with few such sites can seem as reactive as one with many. Steps, grain boundaries, dirt, later reactions, the precursor's decomposition in the gas and the growth of nuclei are left out, so a ratio of first steps' rates isn't a film's selectivity. This method's transition states missed our check against measurements: r²SCAN+rVV10 put 18 of 19, mostly of small molecules on silicon and metals, lower against the gas than experiments do, and was off by 0.38 eV on average (76% of their mean size, or 3.7 decades in a rate at 250 °C), and rev-vdW-DF2 by 0.30 eV (59%). A second check judged r²SCAN+rVV10's mean errors by pass marks that we fixed beforehand. Its measurements are mostly of small molecules, and its desorptions mostly of weakly bound ones, near 200 K. The 55 free-energy barriers to desorption from metals were 22% off, mostly too high, which passes, but is no better than guessing one value for all (rev-vdW-DF2 was 30% off, mostly too low, and misses). Without Au and Ag r²SCAN+rVV10's error is 32%, which would miss. The 31 on bare oxides and graphite were 18% off, which passes (rev-vdW-DF2 was 29% off, and misses). The 20 prefactors of desorption were 1.5 decades off, mostly too high, which only just passes, but is no better than guessing one value for all. The 16 free-energy barriers to a first reaction on metals were 26% off, mostly too low, which misses (rev-vdW-DF2 was 26% off, mostly too low, and misses). The 14 free-energy barriers to a layer's decomposition on metals were 51% off, mostly too high, which misses, and is no better than guessing one value for all (rev-vdW-DF2 was 50% off, and misses). The worst was four times too high, in a perfect layer that left its fragments no free site, and 3 more layers gave no value. The 10 chances that a precursor reacts at a collision were 4.2 decades off, too high in 8, which misses, and is no better than guessing one value for all (rev-vdW-DF2 was 4.0 decades off, too high in 8, and misses). About half of those references are our estimates from the dose that saturates a face, whereas the calculation is for its best site. The 12 chances that H₂ or CH₄ reacts at a collision with a metal were 1.6 decades off, too high in 12, which passes (rev-vdW-DF2 was 1.0 decades off, too high in 10, and passes). The 43 full layers' densities were 27% off, which misses. On metals the outcome was right for 42 of 43 molecules that react on heating, and 18 of 27 that leave whole, which misses. Another 5 of its slowest cases hadn't ended. No rate was checked for a precursor of Mo, Ru or Hf, on a native oxide, or for any precursor on a layer.", "definitions": "Energies are electronic ones, in eV, with no zero-point term. A binding energy, a top and a reaction energy count from the surface and the molecule apart, and are negative where they lie lower. A reaction's top is its highest saddle, or what stands in for one, and its products may lie higher still. Its barrier is that top above the whole molecule's bound state, as it's given. No barrier was searched between that state and the gas or a path's start, so the desorption barrier is taken as the binding's size. A reaction's values are those of the site where its path was followed, and its product may lie lower at another. A table of the fastest reaction's rates takes each method's own fastest at each temperature. But on a layer each reaction's way in from the gas was followed too, and gives the top where it's the harder step. A layer's loss counts from the intact layer, with any co-reactant apart. It's that of one of the better-held molecules, so a weaker one may go sooner, and the last ones later. A method that has no value for it is given r²SCAN+rVV10's in the fates. Those and the uptakes are a freshly dosed layer's, before any co-reactant. A star marks what is bound to the surface, and ·H a molecule or ligand that has taken up a hydrogen.", "rates": {"about": "Rates are by transition-state theory, from each named method's energies on r²SCAN+rVV10's structures, with a value for each temperature. The spread is the range of the methods' logarithms. rev-vdW-DF2 and optB88-vdW are close kin, so their agreement shows little. Gases are ideal, with their translation, rigid rotation, symmetry number and spin. Calculated vibrations are r²SCAN+rVV10's harmonic ones, of the whole molecule and of the surface's light atoms that it engages. A small imaginary one counts as real, and any under 50 cm⁻¹ is raised to that. Estimated vibrations come from a rule of ours, which turns a gas's rigid motions into soft vibrations and is fitted to calculated ones, so their prefactors are only typical ones. On 919 calculated states, most of them outside that fit, it misses the free energy's thermal part by 12% on average (about 13-fold in a rate at 280 °C), and by far more with bulky ligands, so it's shifted to match a like calculated state where there is one. For a bulky precursor that is bonded or reacting on an insulator's layer, that shift instead comes from fits of ours to how tightly its structure is held, made on about 4,000 calculated states. With each face left out in turn, they miss those states' thermal part by 5% on average (about threefold in a rate at 250 °C). They're less sure in the most crowded states, and at a top that is no saddle. Every site is taken to cover 0.2 nm², to match the calculated one, to ignore its neighbours and to trap each molecule that strikes it while it's empty. Desorption follows from that by detailed balance. “At once” marks a constant over kT/h, about 10¹³ s⁻¹, where this theory fails and no spread is given. A reaction's rate is how fast an unreacted site is converted for good, if that were its only reaction. A product can fall back until its by-product leaves, or until a further step uses it up, which is assumed to take a second. Only the time that a site spends unreacted is counted, so a rate can exceed that step's. A reaction with no barrier, whose product lies below the bound molecule, is taken straight from the gas, with no wait as that molecule, so its rate is an upper limit. A layer's group that leaves as a molecule counts as lost only once it's in the gas. The rate includes the wait for a molecule, so it can't exceed the collisions, and methods that all reach that limit may still differ on the barrier. Tunnelling, other conformers and a weakly bound molecule's free gliding are left out, so the spread isn't the whole error. These are single steps on an ideal face, and not rates of growth.", "celsius": [150, 250, 350], "pressures_Pa": {"inhibitor": 100, "co-reactant": 100}}, "surfaces": {"oxidised Mo": {"is": "amorphous MoO₃ with 4.1 OH per nm² (a model of molybdenum's native oxide)", "note": "This is one patch of 1.5 nm² of one glass, whose sites differ from each other and from other patches'. It has a hollow about 5 Å deep. All of its Mo is Mo(VI), where a real native oxide has lower oxides and the metal beneath it, which can take or give electrons.", "slab's_band_edges_from_the_vacuum_eV": {"r²SCAN+rVV10": {"highest_filled": -8.36, "lowest_empty": -6.07}, "HSE06-D3(BJ)": {"highest_filled": -9.15, "lowest_empty": -5.84}}}, "HfO₂": {"is": "amorphous HfO₂ with 6.7 OH per nm²", "note": "This is one patch of 1.2 nm² of one glass, whose sites differ from each other and from other patches'.", "slab's_band_edges_from_the_vacuum_eV": {"r²SCAN+rVV10": {"highest_filled": -5.69, "lowest_empty": -1.4}, "HSE06-D3(BJ)": {"highest_filled": -6.39, "lowest_empty": -1.07}}}}, "precursor_on_the_clean_surfaces": {"oxidised Mo": {"cell": "1.46 nm², 105 atoms before the gas, 1×1 k-points and 540 eV", "doubts": ["Some of these results are doubtful; see the notes after them."], "whole_molecule": {"held_by": "1 bond between its Hf and the face's O", "shortest_distances_Å": {"its Hf to the face's O": 2.19}, "its_most_stretched_bond": "Hf–N, by 6%", "bader_charge_of_the_bound_molecule_e": 0.98, "binding_energy_eV": {"r²SCAN+rVV10": -2.2, "rev-vdW-DF2": -1.82, "optB88-vdW": -2.25, "HSE06-D3(BJ)": -2.16, "spread": "0.43 eV (20%)"}, "vibrations": "calculated", "desorption": {"log10_rate_constant_per_second": {"r²SCAN+rVV10": [-4.3, 0.5, 3.7], "rev-vdW-DF2": [0.3, 4.1, 6.7], "optB88-vdW": [-4.8, 0.0, 3.3], "HSE06-D3(BJ)": [-3.8, 0.8, 4.0], "spread": [5.1, 4.1, 3.4]}}}, "fastest_reaction_by_r²SCAN+rVV10_at_250_C": {"equation": "O–H* + Hf(NMe₂)₄ → O–Hf(NMe₂)₃* + HNMe₂", "doubts": ["Some of these results are doubtful; see the notes after them."], "sort": "exchange of its NMe₂ with the face's O–H", "the_same_with_the_product_settled_to_a_lower_form_which_the_rates_do_not_use_eV": {"r²SCAN+rVV10": -2.25, "rev-vdW-DF2": -1.8, "optB88-vdW": -2.04, "HSE06-D3(BJ)": -2.1, "spread": "0.45 eV (20%)"}, "desorption_barrier_of_the_by_product_eV": {"r²SCAN+rVV10": 1.45, "rev-vdW-DF2": 1.23, "optB88-vdW": 1.42, "HSE06-D3(BJ)": 1.31, "spread": "0.22 eV (15%)"}, "vibrations": "calculated", "notes_on_the_results": {"doubts": ["No barrier was found on the path to its product, so its rate is an upper limit."]}}, "other_reactions": [{"equation": "Hf(NMe₂)₄ → Hf(NMe₂)₃* + NMe₂*", "doubts": ["Some of these results are doubtful; see the notes after them."], "r²SCAN+rVV10": {"reaction_energy_eV": -3.2}, "notes_on_the_results": {"doubts": ["Its top is a constrained structure, and no saddle.", "On its path the molecule comes near its periodic image, so the values include that contact."]}}], "notes_on_the_results": {"doubts": ["In r²SCAN+rVV10 both the bound molecule and the face have gained spin, so an electron has probably moved between them, and the binding includes that.", "D3's coefficients for Mo switch near these structures, by a step of about 0.17 eV for each such atom, so HSE06-D3(BJ)'s values are less sure."]}}, "HfO₂": {"cell": "1.19 nm², 105 atoms before the gas, 1×1 k-points and 540 eV", "doubts": ["Some of these results are doubtful; see the notes after them."], "whole_molecule": {"held_by": "1 bond between its Hf and the face's O, 1 bond between its N and the face's Hf and 1 hydrogen bond between its N and the face's H", "shortest_distances_Å": {"its Hf to the face's O": 2.13, "its N to the face's Hf": 2.33, "its N to the face's H": 1.88}, "its_most_stretched_bond": "Hf–N, by 11%", "bader_charge_of_the_bound_molecule_e": 0.07, "binding_energy_eV": {"r²SCAN+rVV10": -2.19, "rev-vdW-DF2": -1.83, "optB88-vdW": -2.14, "HSE06-D3(BJ)": -2.18, "ωB97M-V": -2.24, "spread": "0.41 eV (19%)"}, "vibrations": "calculated", "desorption": {"log10_rate_constant_per_second": {"r²SCAN+rVV10": [-2.5, 2.2, 5.5], "rev-vdW-DF2": [1.7, 5.7, 8.3], "optB88-vdW": [-1.9, 2.7, 5.9], "HSE06-D3(BJ)": [5.5], "ωB97M-V": [-3.2, 1.7, 5.0]}}}, "fastest_reaction_by_r²SCAN+rVV10_at_250_C": {"equation": "O–H* + Hf(NMe₂)₄ → O–Hf(NMe₂)₃* + HNMe₂", "doubts": ["Some of these results are doubtful; see the notes after them."], "sort": "exchange of its NMe₂ with the face's O–H", "lengths_at_its_top_Å": {"O–H, parting": 1.1, "H–N, forming": 1.5, "Hf–O, forming": 2.56}, "desorption_barrier_of_the_by_product_eV": {"r²SCAN+rVV10": 1.08, "rev-vdW-DF2": 0.94, "optB88-vdW": 1.08, "HSE06-D3(BJ)": 0.92, "ωB97M-V": 1.17, "spread": "0.25 eV (23%)"}, "vibrations": "calculated and estimated", "notes_on_the_results": {"doubts": ["Another proposed path, which might be lower, came to nothing in DFT."]}}, "other_reactions": [{"equation": "Hf(NMe₂)₄ → HfC₈H₂₄N₄(H)*, with what it took from the face in brackets", "no_result": "DFT followed it, but its top, its product or its rate was unsound, so its values are left out. As calculated it wasn't clearly faster than those that are given, though it might be."}, {"equation": "Hf(NMe₂)₄ → Hf(NMe₂)₃* + NMe₂*", "no_result": "DFT followed it, but its top, its product or its rate was unsound, so its values are left out. As calculated it wasn't clearly faster than those that are given, though it might be."}], "notes_on_the_results": {"doubts": ["The face has rearranged under the bound molecule, in that 1 of its Hf–O bonds parted. The binding includes that, and no barrier to it was searched for."]}}}, "inhibitor_on_the_clean_surfaces": {"oxidised Mo": {"cell": "1.46 nm², 105 atoms before the gas, 1×1 k-points and 540 eV", "doubts": ["Some of these results are doubtful; see the notes after them."], "whole_molecule": {"held_by": "1 hydrogen bond between its O and the face's H", "shortest_distances_Å": {"its O to the face's H": 1.52}, "bader_charge_of_the_bound_molecule_e": 0.09, "binding_energy_eV": {"r²SCAN+rVV10": -1.1, "rev-vdW-DF2": -0.98, "optB88-vdW": -1.21, "HSE06-D3(BJ)": -1.09, "ωB97M-V": -1.04, "spread": "0.23 eV (21%)"}, "vibrations": "calculated", "desorption": {"log10_rate_constant_per_second": {"r²SCAN+rVV10": [7.6, 11.5], "rev-vdW-DF2": [9.0, 11.1, 12.5], "optB88-vdW": [6.3, 8.9, 10.6], "HSE06-D3(BJ)": [7.8, 10.1, 11.6], "ωB97M-V": [8.3, 10.5, 12.0]}}}, "fastest_reaction_by_r²SCAN+rVV10_at_250_C": {"equation": "O–H* + Si(nPr)(OMe)₃ → O–Si(nPr)(OMe)₂* + MeOH", "doubts": ["Some of these results are doubtful; see the notes after them."], "sort": "exchange of its OMe with the face's O–H", "lengths_at_its_top_Å": {"O–H, parting": 2.19, "Si–O, parting": 2.04, "H–O, forming": 0.97, "Si–O, forming": 1.83}, "reaction_energy_with_the_by_product_in_the_gas_eV": {"r²SCAN+rVV10": -0.41, "rev-vdW-DF2": -0.33, "optB88-vdW": -0.56, "HSE06-D3(BJ)": -0.59, "spread": "0.26 eV (63%)"}, "desorption_barrier_of_the_by_product_eV": {"r²SCAN+rVV10": 0.43, "rev-vdW-DF2": 0.33, "optB88-vdW": 0.46, "HSE06-D3(BJ)": 0.3, "spread": "0.16 eV (37%)"}, "vibrations": "calculated", "log10_prefactor_per_second_at_250_C": 11.9, "notes_on_the_results": {"doubts": ["Another proposed path, which might be lower, came to nothing in DFT."]}}, "other_reactions": [{"equation": "Si(nPr)(OMe)₃ → Si(nPr)(OMe)₂* + OMe*", "doubts": ["Some of these results are doubtful; see the notes after them."], "r²SCAN+rVV10": {"reaction_energy_eV": -1.4}, "notes_on_the_results": {"doubts": ["Its top is a constrained structure, and no saddle.", "At 250 °C its product mostly falls back."]}}], "notes_on_the_results": {"doubts": ["D3's coefficients for Mo switch near these structures, by a step of about 0.18 eV for each such atom, so HSE06-D3(BJ)'s values are less sure."]}}, "HfO₂": {"cell": "1.19 nm², 105 atoms before the gas, 1×1 k-points and 540 eV", "whole_molecule": {"held_by": "1 bond between its O and the face's Hf and 1 hydrogen bond between its O and the face's H", "shortest_distances_Å": {"its O to the face's Hf": 2.37, "its O to the face's H": 1.99}, "bader_charge_of_the_bound_molecule_e": 0.01, "binding_energy_eV": {"r²SCAN+rVV10": -1.54, "rev-vdW-DF2": -1.2, "optB88-vdW": -1.58, "HSE06-D3(BJ)": -1.63, "ωB97M-V": -1.67, "spread": "0.47 eV (31%)"}, "vibrations": "calculated", "desorption": {"log10_prefactor_per_second_at_250_C": 20.7, "log10_rate_constant_per_second": {"r²SCAN+rVV10": [3.7, 7.0, 9.2], "rev-vdW-DF2": [7.8, 10.3, 12.0], "optB88-vdW": [3.3, 6.7, 8.9], "HSE06-D3(BJ)": [2.7, 6.2, 8.5], "ωB97M-V": [2.2, 5.7, 8.1], "spread": [5.6, 4.6, 3.9]}}}, "fastest_reaction_by_r²SCAN+rVV10_at_250_C": {"equation": "O–H* + Si(nPr)(OMe)₃ → O–Si(nPr)(OMe)₂* + MeOH", "sort": "exchange of its OMe with the face's O–H", "lengths_at_its_top_Å": {"O–H, parting": 1.24, "Si–O, parting": 1.88, "H–O, forming": 1.19, "Si–O, forming": 1.64}, "reaction_energy_with_the_by_product_in_the_gas_eV": {"r²SCAN+rVV10": -0.8, "rev-vdW-DF2": -0.69, "optB88-vdW": -0.84, "HSE06-D3(BJ)": -0.94, "ωB97M-V": -0.83, "spread": "0.25 eV (31%)"}, "the_same_with_the_product_settled_to_a_lower_form_which_the_rates_do_not_use_eV": {"r²SCAN+rVV10": -1.09, "rev-vdW-DF2": -0.87, "optB88-vdW": -1.13, "HSE06-D3(BJ)": -1.22, "ωB97M-V": -1.2, "spread": "0.35 eV (32%)"}, "desorption_barrier_of_the_by_product_eV": {"r²SCAN+rVV10": 1.14, "rev-vdW-DF2": 1.02, "optB88-vdW": 1.12, "HSE06-D3(BJ)": 1.05, "ωB97M-V": 1.12, "spread": "0.12 eV (11%)"}, "vibrations": "calculated", "log10_prefactor_per_second_at_250_C": 10.9}, "other_reactions": [{"equation": "Si(nPr)(OMe)₃ → Si(nPr)(OMe)₂* + OMe*, with further changes of bonds", "r²SCAN+rVV10": {"reaction_energy_eV": -1.93}, "notes_on_the_results": {"doubts": ["At 250 °C its product mostly falls back.", "Bonds other than its own changed too, and the energies include that.", "A path with a saddle 0.19 eV lower was passed over, for its poorer product or its other stages."]}}]}}, "inhibitor_layers": {"oxidised Mo": {"form": "a layer of SiC₅H₁₃O₂ and CH₃O from Si(nPr)(OMe)₃, held by Si–O bonds (Si(nPr)(OMe)₃ → SiC₅H₁₃O₂* + CH₃O*)", "doubts": ["Some of these results are doubtful; see the notes after them."], "molecules_in_the_cell": 2, "molecules_per_nm2": 1.4, "height_Å": 3.7, "bonds_to_the_face_of_its_largest_fragment": {"Si–O": {"for_each_molecule": 1.0, "mean_Å": 1.67}}, "share_of_the_face_hidden_from_above": 0.75, "widest_opening_from_above_Å": 2.5, "widest_opening_with_one_missing_Å": 7.3, "face's_protons_left_in_the_cell": {"O–H": 6}, "energy_of_adding_the_first_eV": {"r²SCAN+rVV10": -1.06, "rev-vdW-DF2": -0.92, "optB88-vdW": -1.27, "HSE06-D3(BJ)": -1.04, "ωB97M-V": -0.96, "spread": "0.35 eV (33%)"}, "notes_on_the_results": {"doubts": ["The relaxation of the cell with 2 molecules stopped with a force of 0.11 eV/Å.", "D3's coefficients for Mo switch near these structures, by a step of about 0.17 eV for each such atom, so HSE06-D3(BJ)'s values are less sure."]}}, "HfO₂": {"form": "a layer of SiC₅H₁₃O₂ from Si(nPr)(OMe)₃, held by Si–O bonds, in place of some of the face's H (Si(nPr)(OMe)₃ + H* → SiC₅H₁₃O₂* + CH₄O)", "molecules_in_the_cell": 3, "molecules_per_nm2": 2.5, "height_Å": 4.5, "bonds_to_the_face": {"Si–O": {"for_each_molecule": 1.0, "mean_Å": 1.61}, "O–Hf": {"for_each_molecule": 0.7, "mean_Å": 2.52}}, "hydrogen_bonds": {"the face's O–H to its O": {"for_each_molecule": 0.7, "mean_Å": 1.82}}, "share_of_the_face_hidden_from_above": 0.96, "widest_opening_from_above_Å": 1.4, "widest_opening_with_one_missing_Å": 4.1, "face's_protons_left_in_the_cell": {"O–H": 5}, "energy_of_adding_the_first_eV": {"r²SCAN+rVV10": -1.0, "rev-vdW-DF2": -0.85, "optB88-vdW": -1.1, "HSE06-D3(BJ)": -1.19, "ωB97M-V": -1.07, "spread": "0.34 eV (34%)"}, "loss_by_heat": {"equation": "C₅H₁₃O₃Si* + H* → C₅H₁₄O₃Si", "doubts": ["Some of these results are doubtful; see the notes after them."], "note": "In r²SCAN+rVV10 its top is crossed far faster than this, and the rate is set by the escape of what leaves.", "reaction_energy_with_the_by_product_adsorbed_eV": {"r²SCAN+rVV10": 1.12, "rev-vdW-DF2": 0.99, "optB88-vdW": 1.06, "HSE06-D3(BJ)": 1.07, "ωB97M-V": 1.21, "spread": "0.22 eV (20%)"}, "reaction_energy_with_the_by_product_in_the_gas_eV": {"r²SCAN+rVV10": 2.25, "rev-vdW-DF2": 1.91, "HSE06-D3(BJ)": 2.2, "ωB97M-V": 2.36}, "vibrations": "calculated", "log10_rate_per_molecule_per_second": {"r²SCAN+rVV10": [-3.9, 1.1, 4.4], "rev-vdW-DF2": [0.2, 4.3, 6.5], "optB88-vdW": [-4.5, 0.5, 3.9], "HSE06-D3(BJ)": [-3.2, 1.6, 4.8], "ωB97M-V": [-5.2, 0.0, 3.4], "spread": [5.4, 4.3, 3.1]}, "notes_on_the_results": {"doubts": ["A stretch of its way has no located saddle, and a higher one may lie there.", "The layer is crowded, in that its weakest molecule gains 0.5 eV less than a lone one in r²SCAN+rVV10. Any one molecule's loss can relieve that, so a fast loss may only thin the layer."]}}, "loss_by_H₂O": {"equation": "C₅H₁₃O₃Si* + H₂O → C₅H₁₄O₃Si + OH*", "doubts": ["Some of these results are doubtful; see the notes after them."], "reaction_energy_with_the_by_product_in_the_gas_eV": {"r²SCAN+rVV10": 0.92, "rev-vdW-DF2": 0.76, "optB88-vdW": 1.06, "HSE06-D3(BJ)": 0.99, "ωB97M-V": 1.02, "spread": "0.30 eV (33%)"}, "vibrations": "calculated", "log10_rate_per_molecule_per_second": {"r²SCAN+rVV10": [-0.5, -0.1, 0.2], "rev-vdW-DF2": [-1.5, -0.9, -0.6], "optB88-vdW": [-1.6, -0.5, -0.2], "HSE06-D3(BJ)": [-1.9, -1.3, -0.9], "ωB97M-V": [-1.8, -1.2, -0.7], "spread": [1.4, 1.2, 1.1]}, "notes_on_the_results": {"doubts": ["The layer is crowded, in that its weakest molecule gains 0.5 eV less than a lone one in r²SCAN+rVV10. Any one molecule's loss can relieve that, so a fast loss may only thin the layer."]}}}}, "precursor_on_a_full_layer": {"oxidised Mo": "It wasn't calculated, since this layer isn't shown to stay at any of these temperatures, by any of the methods.", "HfO₂": {"note": "These take the layer as given, though r²SCAN+rVV10 doesn't show it to stay at 250 or 350 °C.", "cell": "1.19 nm², with 165 atoms in the slab and its layer, 1×1 k-points and a cutoff of 540 eV", "not_searched": ["The clean face's reaction Hf(NMe₂)₄ → Hf(NMe₂)₃* + NMe₂* wasn't searched here."], "whole_molecule": {"held_by": "no bond or hydrogen bond, going by distances", "shortest_distances_Å": {"its Hf to an inhibitor's H": 3.48}, "height_of_its_Hf_above_the_undisturbed_layer's_highest_heavy_atom_Å": 2.2, "bader_charge_of_the_bound_molecule_e": 0.01, "binding_energy_eV": {"r²SCAN+rVV10": -0.69, "rev-vdW-DF2": -0.58, "HSE06-D3(BJ)": -0.7, "ωB97M-V": -0.78}, "vibrations": "estimated", "desorption": {"log10_rate_constant_per_second": {"r²SCAN+rVV10": [12.2, "at once", "at once"], "rev-vdW-DF2": ["at once", "at once", "at once"], "optB88-vdW": [9.5, 11.4, 12.6], "HSE06-D3(BJ)": [12.1, "at once", "at once"], "ωB97M-V": [11.1, 12.6, "at once"]}}}, "fastest_reaction_by_r²SCAN+rVV10_at_250_C": {"equation": "Hf(NMe₂)₄ → HfC₈H₂₄N₄(H)*, with what it took from the face in brackets", "doubts": ["Some of these results are doubtful; see the notes after them."], "sort": "a reaction in which the face's O–H bond parts", "lengths_at_its_top_Å": {"O–H, parting": 1.23, "N–H, forming": 1.33}, "reaction_energy_eV": {"r²SCAN+rVV10": -0.09, "optB88-vdW": -0.28, "HSE06-D3(BJ)": 0.15, "ωB97M-V": -0.33}, "vibrations": "estimated", "log10_prefactor_per_second_at_250_C": 8.8, "notes_on_the_results": {"doubts": ["By r²SCAN+rVV10 at 250 °C its product mostly falls back, so its rate rests on the assumed further step, and would be higher if that is quicker.", "Its saddle wasn't followed down to the reactants and the products.", "Other bonds changed too, or an inhibitor was pushed up, and the energies include that."]}}, "other_reactions": [{"equation": "O–H* + Hf(NMe₂)₄ → O–Hf(NMe₂)₃* + HNMe₂", "doubts": ["Some of these results are doubtful; see the notes after them."], "r²SCAN+rVV10": {"reaction_energy_with_the_by_product_in_the_gas_eV": 0.44}, "notes_on_the_results": {"doubts": ["Its saddle wasn't followed down to the reactants and the products.", "Other bonds changed too, or an inhibitor was pushed up, and the energies include that."]}}]}}, "precursor_on_a_layer_with_one_molecule_missing": {"oxidised Mo": "It wasn't calculated, since this layer isn't shown to stay at any of these temperatures, by any of the methods."}, "comparison": {"about": "These are calculated steps on ideal slabs, and no forecast of whether or where a film grows, even where the methods agree. A rule that we built on such steps called 22 of 50 published cases of selective deposition rightly (44%), where always saying “no selectivity” gets 25. What follows comes from the same states as the rates above. The precursor's uptake is how often an empty site gains it for at least a second. Where the bound molecule stays that long, every collision is assumed to count, less any that a calculated saddle before that state turns back. Otherwise it's the collisions times the chance of its likeliest reaction that leaves its central atom there. It has a range where a product can fall back or carry that atom off, or where the whole molecule, if it ignored its neighbours, would fill most sites but leaves within a second, as the further step that uses that state up takes a second or no time. Where r²SCAN+rVV10 has a by-product leave within that second, its calculated exit is the further step, and gives no range. By our own criterion the inhibitor stays where a lone molecule takes the layer's form within 100 s at 100 Pa, and then can't return to the gas within a second. A form that loses an H to a metal, or an acidic one to a bare metallic nitride's N or a metal's adsorbed O (whose hop to the metal is assumed), stays instead unless it's over 0.2 eV uphill in free energy, with that H adsorbed or gone as H₂ at 0.1 Pa, and always where we lack the H's energy. The layer is then taken to be complete, unless heat removes one of its molecules, or takes one over the top of a scission on a metal (other than a β hydrogen's), within a second, which may only thin it, and the precursor then has no rate. Nor has it where a form that wouldn't last crosses such a top, or loses one of two fragments other than H, sooner than it returns to the gas. Otherwise, where no form stays the surface is taken to be clean, though a few molecules may still break there, and where only another form does, whose layer wasn't calculated, the precursor has no rate. A layer is full by our own cut-off on what a further molecule gains, and a missing molecule's site is as it was before the inhibitor came. Further bonds, cross-links and reactions of a molecule's leftover ligands are left out, and only a few sorts of loss were searched. A form that has given off a by-product is assumed not to return, though on a hydroxylated oxide it might, by taking a neighbouring OH's proton.", "the_inhibitor's_fate": {"oxidised Mo": {"rev-vdW-DF2": ["doesn't stay", "doesn't stay", "doesn't stay"], "optB88-vdW": ["stays in another form", "stays in another form", "stays in another form"], "ωB97M-V": ["doesn't stay", null, null]}, "HfO₂": {"r²SCAN+rVV10": ["stays", "thins or decomposes", "thins or decomposes"], "rev-vdW-DF2": ["thins or decomposes", "thins or decomposes", "thins or decomposes"], "optB88-vdW": ["stays", "thins or decomposes", "thins or decomposes"], "HSE06-D3(BJ)": ["stays", "thins or decomposes", "thins or decomposes"], "ωB97M-V": ["stays", "stays", "thins or decomposes"]}}, "log10_of_the_precursor's_uptake_on_oxidised Mo_over_that_on_HfO₂": {"without the inhibitor": {"r²SCAN+rVV10": [0.0, 0.0, 0.0], "rev-vdW-DF2": [0.0, 0.0, 0.2], "optB88-vdW": [0.0, 0.0, 0.0], "HSE06-D3(BJ)": [0.0, 0.0, 0.0], "spread": [0.0, 0.0, 0.2]}}, "at_250_C": {"without the inhibitor": "By r²SCAN+rVV10, on oxidised Mo the precursor is taken up by reacting (O–H* + Hf(NMe₂)₄ → O–Hf(NMe₂)₃* + HNMe₂), at about 10^4 s⁻¹. On oxidised Mo DFT didn't search for a barrier on the way to that path's start, so the rate may be too high. On HfO₂ the precursor is taken up by reacting (O–H* + Hf(NMe₂)₄ → O–Hf(NMe₂)₃* + HNMe₂), at about 10^4 s⁻¹. Its calculated uptake is within tenfold on the two by all 4 methods. It's over 1 s⁻¹ on both by all 4 methods."}}}